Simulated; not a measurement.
{"formula": "Ba2CuPaS5", "space_group": "Cmc2_1", "property": "relaxed structure and formation energy", "method": {"name": "r²SCAN+rVV10", "program": "dft", "known_error": "On compounds of Pa to Cm in our tests, with or without rVV10, it missed over 50 measured formation enthalpies by 0.07 to 0.08 eV per atom and 147 volumes by 2.2% on average. Its competing phases and elements may have used any of our builds. Put on one zero, their energies agreed within 0.13 meV per atom in nine of ten, but about one magnetic run in fifty ended in another state."}, "notes": ["A learned potential took the relaxation's first steps, and DFT finished it. No distortion of lower symmetry was looked for, except any that an order of spins or orbitals brings, so the crystal may be unstable against one.", "The values with spin–orbit coupling rest on a further run, with no atom moved. All the others leave it out. With Pa to Cm we haven't tested the coupling's effect on the formation energy against measurement, and it can differ much between functionals and between programs.", "The hull is built from a list of measured and predicted phases of these elements, in the same method. Most of those were relaxed by a learned potential and then loosely by DFT, which in a few left the potential's cell as it was.", "In our tests the cohesive energies of 22 transition metals missed by 0.4 eV per atom on average, and a compound carries its elements' errors in proportion.", "In our tests the cohesive energies of Th to Cm missed by up to 1 eV per atom.", "A label such as Ba1 counts that element's sites, in the structure's order.", "The formation energy is relative to bcc Ba, fcc Cu, tetragonal Pa and orthorhombic S₈.", "Our list of phases has no other structure of this formula, so none was compared.", "Few compounds of Pa have been made, so a missing competing phase is likelier than usual.", "Protactinium has no stable isotope, so this crystal is radioactive.", "r²SCAN+rVV10 puts Cu's and Ag's filled d levels too high, so such a compound's gap is typically 0.6 to 1.1 eV too narrow, and can close.", "With spin–orbit coupling a gap in r²SCAN+rVV10 is usually too narrow, so it needn't be nearer the real one than the gap without."], "caution": "Some of these results are doubtful; see the notes after them.", "structure": {"cell": {"a": 4.11, "b": 17.408, "c": 12.829}, "sites": [["Ba", "4a", 0, 0.1128, 0], ["Ba", "4a", 0, 0.1161, 0.3563], ["Cu", "4a", 0, 0.4362, 0.2668], ["Pa", "4a", 0, 0.1908, 0.6721], ["S", "4a", 0, 0.0441, 0.6763], ["S", "4a", 0, 0.3018, 0.0339], ["S", "4a", 0, 0.3059, 0.312], ["S", "4a", 0, 0.3399, 0.677], ["S", "4a", 0, 0.5001, 0.421]], "relaxed_in": "r²SCAN+rVV10", "before_relaxation": {"source": "a calculated one from the Alexandria database", "space_group": "Cmc2_1", "cell": {"a": 4.147, "b": 17.9, "c": 12.884}, "sites": [["Ba", "4a", 0, 0.1103, 0], ["Ba", "4a", 0, 0.1165, 0.363], ["Cu", "4a", 0, 0.4303, 0.2597], ["Pa", "4a", 0, 0.197, 0.673], ["S", "4a", 0, 0.0543, 0.667], ["S", "4a", 0, 0.2959, 0.0353], ["S", "4a", 0, 0.3035, 0.311], ["S", "4a", 0, 0.3429, 0.6797], ["S", "4a", 0, 0.4975, 0.4111]]}}, "values": {"formation_energy_eV_per_atom": -1.91, "energy_above_hull_meV_per_atom": 0, "cohesive_energy_eV_per_atom": 5.34, "band_gap_eV": 0.67, "gap_is_direct": false, "least_direct_gap_eV": 0.8, "density_g_per_cm3": 5.28, "volume_Å3_per_atom": 25.5, "magnetic_order": "none", "formation_energy_with_spin_orbit_eV_per_atom": -1.916, "band_gap_with_spin_orbit_eV": 0.47, "least_direct_gap_with_spin_orbit_eV": 0.68, "dimensions_of_bonding": 3, "is_polar": true, "nearest_neighbours_Å": {"Cu–S": 2.27, "Pa–S": 2.55, "Ba–S": 3.0}, "neighbours": {"Ba1 and Ba2": "8 S at 3.00 to 3.62 Å [more S from 4.29 Å]", "Cu": "4 S (1 at 2.27, 1 at 2.34 and 2 at 2.39 Å) and 2 Pa at 3.25 Å [CuS₄ tetrahedron, angles 105 to 119°]", "Pa": "6 S at 2.55 to 2.73 Å and 2 Cu at 3.25 Å [PaS₆ octahedron, angles 82 to 98°]", "S1": "2 Cu at 2.39 Å, 1 Pa at 2.55 Å and 2 Ba at 3.55 and 3.62 Å", "S2": "2 Pa at 2.72 Å (98° apart) and 3 Ba (1 at 3.32 and 2 at 3.39 Å)", "S3": "1 Cu at 2.34 Å, 2 Pa at 2.73 Å and 3 Ba (1 at 3.35 and 2 at 3.47 Å)", "S4": "1 Pa at 2.60 Å and 4 Ba (2 at 3.17 and 2 at 3.18 Å)", "S5": "1 Cu at 2.27 Å and 4 Ba (2 at 3.00 and 2 at 3.02 Å)"}, "shortest_distances_of_other_pairs_Å": {"Ba–Cu": 3.73}, "lowest_mixture_of_other_formulas": [{"formula": "Ba5Pa3S12", "space_group": "P-62m", "share_of_atoms": 0.741, "formation_energy_eV_per_atom": -2.245, "structure_is_by_analogy": true}, {"formula": "BaCu3S3", "space_group": "Pm-3n", "share_of_atoms": 0.259, "formation_energy_eV_per_atom": -0.921, "structure_is_from": "Alexandria"}], "energy_above_that_mixture_meV_per_atom": -8}, "notes_on_the_results": {"notes": ["With a gap as narrow as this crystal's, r²SCAN+rVV10 can put the wrong valley lowest, as it does in Ge.", "Through its 8 S, Ba1 shares faces with 3 Ba, edges with 3 Ba, 2 Cu and 3 Pa, and corners with 4 Ba, 2 Cu and 3 Pa. Through its 8 S, Ba2 shares faces with 3 Ba, edges with 3 Ba, 2 Cu and 3 Pa, and corners with 4 Ba, 1 Cu and 3 Pa. Through its 4 S, Cu shares edges with 4 Ba and 2 Pa, and corners with 3 Ba and 2 Cu (Cu–S–Cu 119°). Through its 6 S, Pa shares edges with 6 Ba, 2 Cu and 2 Pa, and corners with 6 Ba.", "No moments survive from a start with parallel spins.", "The band gap is indirect, from the zone-boundary point k = (0, 1, 0) to the zone-boundary point k = (0.5, 0.5, 0.5). The least direct gap lies at the zone-boundary point k = (0, 1, 0). Here k is in the reciprocal axes of the conventional cell."]}, "run_times": {"relaxation_and_ground_state": ["The learned potential PET-MAD, first guess at the structure, which DFT may not use (18 atoms): 13 s on 4 vCPUs (AMD EPYC).", "r²SCAN+rVV10 single point, 2 runs (18 atoms): 23 s (24 k-points) and 40 s (20 k-points, spin-polarised) on 4 vCPUs.", "r²SCAN+rVV10 single point, 2 runs (18 atoms): 17 s (160 k-points) and 20 s (120 k-points) on 16 vCPUs.", "r²SCAN+rVV10 relaxation (18 atoms, 81 k-points, 8 steps): 22 s on 16 vCPUs (AMD EPYC).", "r²SCAN+rVV10 single point with band energies, 2 runs (18 atoms, 81 k-points): 18 s (bands at 43 k-points) and 29 s (bands at 87 k-points) on 16 vCPUs (AMD EPYC).", "r²SCAN+rVV10+SOC single point with band energies, 2 runs (18 atoms, 24 k-points): 22 s (with a search for the band edges over many further k-points) and 26 s (bands at 12 k-points) on 16 vCPUs (AMD EPYC).", "Together these used 46 vCPU-minutes."]}}